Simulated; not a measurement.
{"formula": "Fr2KTbI6", "space_group": "Fm-3m", "property": "band gap", "method": {"name": "HSE06, without phonons or spin–orbit coupling, but for the values that name the coupling", "program": "our DFT code", "known_error": "In our tests on ten ionic halides to which it gave 4 to 6 eV, HSE06 was 1.1 to 2.6 eV narrower than the measured band gap."}, "notes": ["Real 4f levels can lie within the gap, and absorb light below it.", "The remaining notes are on the crystal's structure and ground state.", "Nearly all the compounds of Fr from which the hull is built are copies of like elements' compounds, so a missing competing phase is likelier than usual.", "Tb is calculated as trivalent, with its 4f electrons held in the core, so their moment and levels are left out. Its PAW file is pslibrary's, regenerated with an added f projector that was set by agreement with VASP.", "The ground state's values with spin–orbit coupling are our DFT code's without it, plus the changes that VASP finds in r²SCAN, since our DFT code can't add it with our PAW files that hold 4f electrons in the core."], "caution": "The crystal's structure or ground state is in some doubt; see the notes after the results.", "structure": {"cell": {"a": 12.538}, "sites": [["Fr", "8c", 0.25, 0.25, 0.25], ["K", "4a", 0, 0, 0], ["Tb", "4b", 0.5, 0.5, 0.5], ["I", "24e", 0.2608, 0, 0]], "relaxed_in": "r²SCAN+rVV10", "starting_structure": "a guess, made by putting other elements into another crystal's structure, with its cell estimated from like compounds, by learned potentials and a fit to DFT's volumes"}, "values": {"band_gap_eV": 4.34, "gap_type": "direct", "valence_top_at": "Γ", "conduction_bottom_at": "Γ", "least_direct_gap_eV": 4.34, "band_gap_with_spin_orbit_eV": 4.09, "least_direct_gap_with_spin_orbit_eV": 4.09}, "ground_state": {"method": "r²SCAN+rVV10", "program": "our DFT code", "energy_above_hull_meV_per_atom": 32, "band_gap_eV": 3.74, "band_gap_with_spin_orbit_eV": 3.49, "magnetic_order_without_4f_moments": "none"}, "notes_on_the_results": {"notes": ["The gap with spin–orbit coupling is HSE06's, less the 0.25 eV that the coupling takes from the gap in VASP's r²SCAN on this structure. That is only an estimate, and may be too wide, since VASP's band edges weren't searched for. The least direct gap with it is estimated in the same way. The coupling can't be added in our DFT code, since our PAW files with 4f electrons in the core are only scalar-relativistic.", "The remaining notes are on the crystal's structure and ground state.", "The ground state's band edges weren't searched for again with spin–orbit coupling, so its gap with that may be too wide."]}, "run_times": {"this_property": ["Our DFT code, HSE06 single point with band energies (10 atoms, 16 k-points, bands at 2 k-points): 45 s on 32 vCPUs (AMD EPYC)."]}}